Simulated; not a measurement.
{"formula": "PbCu2O2", "space_group": "C2/c", "property": "each d shell's own U and V, and the gap and moments with them", "method": {"name": "linear response for U and V, starting from the crystal as relaxed in r²SCAN", "program": "dft", "settings": {"element": "Cu"}, "run_in": "PBEsol+U+V", "as_run": ["Linear response in the DFT code, in PBEsol, gives this crystal no U. Cu has a full d shell, with every orbital at least 88% filled, and a full shell barely responds to a shift of its levels, so that a U from it would mean nothing."], "in_general": "U, the repulsion within a d shell, and V, that with the ligands' p shells, come from their occupations' response to shifted levels, self-consistently in PBEsol, on the ground state's structure and magnetic order. A U belongs to its functional and orbitals, here the 2+ ions'. Gaps missed measured ones by 0.7 eV on average. A 3d oxide's valence top can be falsely O p, as in LiCoO₂. The DFT code calculates the states, their responses and each U and V. Our own scripts take means, gaps and orbitals' shares from its outputs, and the middle of any V that it gives only as a range."}, "values": {"mean_U_by_linear_response_in_eV": null, "mean_V_to_the_ligands_by_linear_response_in_eV": null, "band_gap_by_PBEsol+U+V_in_eV": null, "largest_moment_of_an_atom_by_PBEsol+U+V_in_μB": null, "d_share_of_the_valence-band_top_by_PBEsol+U+V_in_%": null}, "structure": {"cell": {"a": 8.125, "b": 8.349, "c": 6.013, "beta": 132.51}, "sites": [["Pb", "4e", 0, 0.3769, 0.25], ["Cu", "4a", 0, 0, 0], ["Cu", "4c", 0.25, 0.25, 0], ["O", "8f", 0.1709, 0.1803, 0.2074]], "relaxed_in": "r²SCAN", "starting_structure": "a measured one from the Crystallography Open Database"}, "notes_on_the_results": {"notes": ["Linear response in the DFT code, in PBEsol, gives this crystal no U. Cu has a full d shell, with every orbital at least 88% filled, and a full shell barely responds to a shift of its levels, so that a U from it would mean nothing."]}, "run_times": {"this_calculation": ["PBEsol+U+V ground state (10 atoms, 2×2×2 k-mesh): 2 s on 16 vCPUs (AMD EPYC)."]}}